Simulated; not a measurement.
{"film": "amorphous In–Ga–Zn oxide (In:Ga:Zn = 1:1:4)", "defect": "one added H", "method": "Plane-wave PAW DFT in VASP 6.6.1, with the potentials In_d, Ga_d_GW, Zn, O and H, at 450 eV, in a periodic amorphous cell of about 72 metal atoms, made self-consistent at the one k-point (¼, ¼, ¼). Each run begins with a rough one in PBEsol, which in a charged cell gives a BRMIX warning, as it starts from neutral atoms. Every run is a single point at a structure that r²SCAN relaxed in our DFT code, in a cell that a learned potential had quenched. A defect's structure is a minimum from a search about one site. It needn't be the lowest there, nor its charge the stable one. The cell has one defect for about 100 O, and a uniform background cancels any charge. Its O are matched to the perfect film's by the least movement, which also names any vacant site, and a distance from the defect is from the nearest of that site and its H. The O K edge is the absorption of X-rays by one O's 1s electron, in the dipole approximation, as the mean of three polarisations. The cell is made self-consistent, without spin, with a whole 1s electron or half of one taken from that O and from the cell, in the meta-GGA r²SCAN or LAK. With that density held, the empty levels are found at four special k-points. A line's energy is its level, plus the cost in total energy of the whole hole in the same functional, plus one constant for each method, which puts crystalline ZnO's highest peak at 537.6 eV, the median of seven published spectra, which span 1.1 eV. Lines are Gaussians, 1 eV wide at half height, and there are no vibrations or excitations of a second electron. Everything is for 528 to 548 eV. The edge is where the cross-section first reaches 0.25 Mb, the mean energy is weighted by it, and a peak is a maximum that stands out by 3% of the highest. An initial-state shift is the depth of r²SCAN's 1s level with no hole, less the mean in the perfect cell. For that, the levels of the half of the atoms that lie furthest from the defect are aligned with the perfect cell's. The O is the hydroxyl's, or at a vacancy the one within 4 Å whose level the vacancy changes most, up or down. It's compared with the O at the same site of the perfect film. A film's spectrum would be the mean over all its O. The initial-state shifts aren't corrected for the charged defect's periodic images or background. In, Ga and Zn count as bonded to O within 2.65, 2.35 and 2.5 Å, and to H within 2.45, 2.2 and 2.25, and H to O within 1.3.", "film's_making": "The film is modelled by 6 cubic, periodic and stoichiometric cells of 156 atoms, with no surface and no hydrogen of their own. A learned potential cooled each from a melt, at 10 K/ps from 1,900 to 700 K, at no pressure. 2 more of this film's cells were dropped for beginning to crystallise. r²SCAN relaxed the cells to zero pressure, though a cube keeps a shear stress of about 1 GPa, and aged them: it put a vacancy (neutral, and +2) or a proton at each O, or a hydride beside each metal atom, relaxed, undid that and relaxed again, and kept any form that was over 0.04 eV lower with no O–O or metal–metal bond. A wider search can still find lower ones. A sputtered or ALD film isn't made so, and its structure may differ.", "known_errors": "At three sites in r²SCAN with a whole hole, a 3×3×3 mesh in place of the four k-points changed the cross-section by 1% on average, and moved the edge and peaks by at most 0.1 eV, though a faint peak can come or go. No larger cell was tried, and no second code has repeated a spectrum.", "lab_check": "Six measured peaks of crystalline β-Ga₂O₃, In₂O₃ and Mg(OH)₂ were compared with our nearest ones. On the scale that we had fixed beforehand, from the highest peaks of ZnO and MgO, r²SCAN's with a whole hole were 1.0 eV off on average, or 30% of the peaks' spacing, which misses our bar of 15%. That matched different peaks of MgO, so after seeing the spectra we set the scale here on ZnO alone. On it the miss is 0.5 eV (15%) with a whole hole in either functional, which is no fresh test. Half a hole does as well on the oxides, but gives no separate first peak in the hydroxide. The heights weren't checked, and we found no measured spectrum of a film like these or of a defect.", "series": "O K edges: added H atoms in amorphous In–Ga–Zn oxide (In:Ga:Zn = 1:1:4)", "cell": {"name": "cell 5, site 97", "atoms_with_no_defect": "In12 Ga12 Zn48 O84", "side_Å": 12.55, "film's_density_g/cm³": 5.7}, "charge": "+1", "hydrogen_is": "a hydroxyl", "atoms_within_4_Å_of_the_defect_or_described_below,_by_their_numbers_in_this_cell,_xyz_in_Å": "H 156: 0.00 0.00 0.00; O 122: -0.85 0.01 -0.48; O 131: 1.64 -0.37 0.91; Zn 34: -1.64 1.79 -0.19; Zn 48: 0.24 -1.58 1.84; O 146: 0.35 2.44 -0.16; Zn 58: -0.46 -0.94 -2.30; Zn 38: -2.22 -1.45 0.03; In 5: 2.24 1.53 -0.02; O 74: 1.47 -1.53 -1.77; Ga 17: 2.24 -1.83 -0.14; O 114: -1.59 -1.72 1.91; Zn 62: 0.35 2.25 -2.18; O 145: -1.30 -2.54 -1.36; O 154: -0.55 0.93 -3.17; O 97: 1.25 -3.09 0.86; O 127: -3.49 0.12 0.00; Zn 24: 0.16 3.17 1.69; O 81: -1.86 2.74 1.57; O 123: 2.37 1.97 -2.19; Zn 56: 2.50 -0.69 2.79; Zn 41: -0.23 -3.82 -0.28; O 137: 0.85 -1.12 3.71", "O": "atom 122", "is": "a hydroxyl's O", "neighbours_(and_how_many_O_each_metal_has)": "Zn at 1.97 Å (5 O), Zn at 2.07 Å (5 O), Zn at 2.09 Å (5 O); H at 0.970 Å", "from_the_defect_Å": 0.97, "in_the_perfect_film": "Zn at 1.93 Å (4 O), Zn at 1.97 Å (4 O), Zn at 2.01 Å (5 O), Zn at 2.01 Å (4 O)", "moved_from_there_Å": 0.44, "initial-state_shift_in_r²SCAN_eV": 0.38, "of_which_the_change_from_the_perfect_film_eV": 0.85, "absorption_in_the_perfect_film": {"cross-section_in_Mb_at_every_0.5_eV_from_528_eV": {"r²SCAN, whole hole": "0.00 0.00 0.00 0.00 0.00 0.02 0.06 0.15 0.33 0.56 0.72 0.76 0.71 0.68 0.70 0.70 0.71 0.76 0.78 0.71 0.63 0.61 0.62 0.66 0.72 0.75 0.75 0.78 0.77 0.68 0.60 0.55 0.49 0.43 0.40 0.37 0.32 0.27 0.25 0.26 0.28", "r²SCAN, half a hole": "0.00 0.00 0.00 0.00 0.02 0.05 0.11 0.23 0.38 0.54 0.69 0.75 0.72 0.70 0.69 0.69 0.76 0.88 0.91 0.80 0.71 0.68 0.69 0.74 0.81 0.84 0.90 0.98 0.97 0.87 0.78 0.75 0.66 0.59 0.54 0.46 0.37 0.33 0.32 0.34 0.34", "LAK, whole hole": "0.00 0.00 0.00 0.00 0.01 0.02 0.08 0.20 0.40 0.60 0.72 0.72 0.65 0.63 0.66 0.67 0.70 0.75 0.74 0.67 0.60 0.59 0.61 0.65 0.70 0.71 0.72 0.76 0.75 0.65 0.58 0.52 0.48 0.42 0.39 0.36 0.31 0.26 0.25 0.26 0.28"}, "peaks_in_eV_(and_Mb)": {"r²SCAN, whole hole": "533.4 (0.76), 536.8 (0.78), 541.7 (0.79)", "r²SCAN, half a hole": "533.4 (0.75), 536.8 (0.92), 541.7 (0.99)", "LAK, whole hole": "533.2 (0.73), 536.7 (0.75), 541.7 (0.77)"}, "edge_eV": {"r²SCAN, whole hole": 531.79, "r²SCAN, half a hole": 531.57, "LAK, whole hole": 531.64}, "mean_energy_eV": {"r²SCAN, whole hole": 538.95, "r²SCAN, half a hole": 539.26, "LAK, whole hole": 538.88}}, "absorption_with_the_defect": {"cross-section_in_Mb_at_every_0.5_eV_from_528_eV": {"r²SCAN, whole hole": "0.00 0.00 0.00 0.00 0.00 0.00 0.00 0.00 0.02 0.05 0.12 0.24 0.41 0.58 0.76 0.88 0.85 0.89 0.99 1.09 1.22 1.28 1.22 1.03 0.78 0.60 0.54 0.51 0.51 0.54 0.63 0.71 0.67 0.53 0.41 0.36 0.35 0.35 0.33 0.30 0.29", "r²SCAN, half a hole": "0.00 0.00 0.00 0.00 0.00 0.00 0.00 0.01 0.03 0.07 0.13 0.21 0.31 0.43 0.56 0.64 0.65 0.67 0.69 0.77 0.95 1.16 1.31 1.40 1.28 1.04 0.86 0.75 0.70 0.73 0.89 0.99 0.87 0.65 0.54 0.48 0.46 0.44 0.39 0.35 0.36", "LAK, whole hole": "0.00 0.00 0.00 0.00 0.00 0.00 0.00 0.00 0.02 0.05 0.12 0.24 0.42 0.60 0.77 0.88 0.82 0.86 1.00 1.10 1.21 1.22 1.16 0.99 0.78 0.59 0.53 0.50 0.49 0.50 0.57 0.67 0.67 0.56 0.42 0.37 0.36 0.35 0.33 0.31 0.28"}, "peaks_in_eV_(and_Mb)": {"r²SCAN, whole hole": "538.5 (1.28), 543.6 (0.71)", "r²SCAN, half a hole": "539.5 (1.40), 543.5 (0.99)", "LAK, whole hole": "535.5 (0.88), 538.3 (1.23), 543.7 (0.69)"}, "edge_eV": {"r²SCAN, whole hole": 533.54, "r²SCAN, half a hole": 533.68, "LAK, whole hole": 533.54}, "mean_energy_eV": {"r²SCAN, whole hole": 539.65, "r²SCAN, half a hole": 540.39, "LAK, whole hole": 539.64}}, "change_from_the_perfect_film_eV": {"edge": {"r²SCAN, whole hole": 1.75, "r²SCAN, half a hole": 2.11, "LAK, whole hole": 1.91}, "mean energy": {"r²SCAN, whole hole": 0.7, "r²SCAN, half a hole": 1.13, "LAK, whole hole": 0.76}}, "run_times": ["r²SCAN ground state, with core levels and field gradients, in VASP, 2 runs (156 to 157 atoms): 602 to 717 s each on 16 vCPUs (AMD EPYC, Intel Xeon).", "r²SCAN single point with a core hole, and its absorption at that density, in VASP, 2 runs (156 to 157 atoms): 2,167 to 2,599 s each on 16 vCPUs (Intel Xeon).", "r²SCAN single point with half a core hole, and its absorption at that density, in VASP, 2 runs (156 to 157 atoms): 2,016 to 2,214 s each on 16 vCPUs (AMD EPYC, Intel Xeon).", "LAK single point with a core hole, and its absorption at that density, in VASP, 2 runs (156 to 157 atoms): 1,886 to 2,066 s each on 16 vCPUs (AMD EPYC).", "LAK ground state, with core levels and field gradients, in VASP, 2 runs (156 to 157 atoms): 857 to 878 s each on 16 vCPUs (AMD EPYC, Intel Xeon)."]}